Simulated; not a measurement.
{"formula": "AgInSe2", "space_group": "Pna2_1", "property": "spontaneous polarisation and its reversal", "method": {"name": "r²SCAN+rVV10, with a search for a non-polar structure from which the Berry phase could be followed, at 0 K", "program": "The DFT code, with our own scripts for that search", "known_error": "In our tests on eight crystals a second program repeated the reference's energy within about 4 meV per atom, but those references all had sound paths to their crystals, and lay less than 200 meV per atom above them."}, "notes": ["The reference was relaxed with its symmetry held, and is given with its own axes, origin and order of sites.", "The search went on to far references, which take a large shear, or a shift of over 1.2 Å for some atom or 0.56 Å as a root mean square.", "Of six far references that were found, DFT was given only the two that a learned potential, PET-OMat, chose after relaxing each itself. No value here is the potential's.", "References were sought only in the crystal's primitive cell. An antipolar order that needs a larger cell wasn't tried, and could lie far lower, even below the crystal.", "The remaining notes are on the crystal's structure and ground state.", "r²SCAN+rVV10 puts Cu's and Ag's filled d levels too high, so such a compound's gap is typically 0.6 to 1.1 eV too narrow, and can close."], "structure": {"cell": {"a": 7.324, "b": 8.603, "c": 7.016}, "sites": [["Ag", "4a", 0.092, 0.1224, 0], ["In", "4a", 0.0772, 0.6256, 0.0053], ["Se", "4a", 0.072, 0.626, 0.6342], ["Se", "4a", 0.0867, 0.1253, 0.6249]], "relaxed_in": "r²SCAN+rVV10", "starting_structure": "a calculated one from the Open Quantum Materials Database"}, "values": {"spontaneous_polarisation_μC_per_cm2": null, "switching_barrier_upper_bound_meV_per_atom": null, "polar_well_depth_upper_bound_meV_per_atom": 43.3, "ideal_switching_field_upper_bound_MV_per_cm": null, "reference_energy_above_the_crystal_meV_per_atom": 43.3, "reference_structure": {"space_group": "I4_1/amd", "origin_choice": 2, "cell": {"a": 5.584, "c": 11.383}, "sites": [["Ag", "4a", 0, 0.75, 0.125], ["In", "4b", 0, 0.25, 0.375], ["Se", "8e", 0, 0.25, 0.1344]]}}, "ground_state": {"method": "r²SCAN+rVV10", "program": "dft", "energy_above_hull_meV_per_atom": 0, "magnetic_order": "none"}, "notes_on_the_results": {"notes": ["No polarisation or barrier is given. The reference is a non-polar structure halfway to the reversed crystal, but it has no gap, or one under 0.15 eV, in r²SCAN+rVV10 (whose gaps are usually too narrow). Each atom is taken straight to a nearby place of its kind in the reversed copy, so routes on which a group turns far, and most on which layers slide, aren't tried.", "A far one, in space group I4_1/amd, lies 43.3 meV per atom above the crystal. It gives no polarisation, since it has no gap, or one under 0.15 eV, in r²SCAN+rVV10 (whose gaps are usually too narrow).", "A far one, in space group P2/c, lies 146 meV per atom above the crystal. It gives no polarisation, since it has no gap, or one under 0.15 eV, in r²SCAN+rVV10 (whose gaps are usually too narrow)."]}, "run_times": {"this_property": ["r²SCAN+rVV10 relaxation, 8 runs (16 atoms): from 22 s (96 k-points, 4 steps) to 37 s (48 k-points, 18 steps) on 16 vCPUs (AMD EPYC), summing to 4.0 min.", "The learned potential PET-OMat, screening of polarisation-switching paths (16 atoms, 6 paths): 30 s on 4 vCPUs (AMD EPYC).", "r²SCAN+rVV10 single point (16 atoms, 240 k-points): 26 s on 16 vCPUs (AMD EPYC).", "Together these used 74 vCPU-minutes."]}}